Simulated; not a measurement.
{"formula": "Gd(NO3)(OH)2", "space_group": "P2_1", "property": "the gap and the moments in a hybrid functional", "method": {"name": "a hybrid functional, starting from the crystal as relaxed in r²SCAN+rVV10", "program": "dft", "settings": {"hybrid": "PBE0"}, "run_in": "PBE0", "as_run": ["The DFT code calculated the crystal as relaxed in r²SCAN+rVV10, with no atom moved and in its magnetic order, in PBE0, which has 25% exact exchange at every range, with the rest of exchange and correlation from PBE."], "in_general": "Bands and any moments are made self-consistent in the hybrid from the ground state's magnetic order, with atoms held and without spin–orbit coupling. The less a crystal screens, the more exact exchange it needs. In our tests against 125 nonmagnetic solids' measured gaps, HSE06 was mostly nearer where PBE0 gave under 5 eV, which averaged 0.5 too wide. PBE0 was nearer above. Beyond 6.5 eV both fell short. The DFT code gives the levels and the moments, and our own scripts find the band edges among them."}, "notes": ["The DFT code calculated the crystal as relaxed in r²SCAN+rVV10, with no atom moved and in its magnetic order, in PBE0, which has 25% exact exchange at every range, with the rest of exchange and correlation from PBE."], "values": {"band_gap_by_PBE0_in_eV": 6.35}, "structure": {"cell": {"a": 6.245, "b": 3.71, "c": 7.663, "beta": 97}, "sites": [["Gd", "2a", 0.2362, 0, 0.4059], ["N", "2a", 0.28, 0.3772, 0.0686], ["H", "2a", 0.0999, 0.9968, 0.7613], ["H", "2a", 0.3337, 0.4795, 0.6909], ["O", "2a", 0.0229, 0.0049, 0.6437], ["O", "2a", 0.1546, 0.115, 0.0773], ["O", "2a", 0.3138, 0.5116, 0.9296], ["O", "2a", 0.3742, 0.4974, 0.2146], ["O", "2a", 0.3766, 0.4942, 0.574]], "relaxed_in": "r²SCAN+rVV10", "starting_structure": "a measured one from the Crystallography Open Database"}, "notes_on_the_results": {"notes": ["Band gap (PBE0): 6.35 eV, indirect. The least direct gap is 6.38 eV. That is in the zone of the magnetic cell, which is twice as large as the crystal's primitive cell and folds its bands. The nitrate ion also absorbs light near 4.1 eV, by an excitation within the ion, which a band gap leaves out (in water at 303 nm: Holliman et al., 2017, Sci. Rep. 7, 11105). r²SCAN+rVV10's own gap is 4.11 eV, and direct.", "Moments in PBE0: Gd 6.90 (6.89 before) μB, with a net moment of 0.00 μB per formula unit."]}, "run_times": {"this_calculation": ["PBE0 single point with band energies (36 atoms, 16 k-points, bands at 9 k-points, spin-polarised): 2.0 min on 16 vCPUs (AMD EPYC)."]}}